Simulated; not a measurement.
{"formula": "Ca2Pt2Si3", "space_group": "Cmcm", "property": "orbital make-up of the electronic states", "method": {"name": "r²SCAN, with Löwdin's projections of the states", "program": "our DFT code", "known_error": "In our tests on 61 crystals, our DFT code and VASP agreed within 0.05 eV on a centre and 1 point on a share nine times in ten, but another choice of orbitals often changes a share by 10 to 60% of itself, and typically moves a centre by 0.1 eV, or by 0.3 for an early metal's d and 0.7 for a metal's p."}, "notes": ["Our DFT code projects the states on free atoms' orbitals, made orthogonal by Löwdin's method, and our own script averages over energy, so counts and shares are approximate.", "A shell's centre is the mean energy of the middle 80% of its filled states, over all its element's atoms, and its marks are the means around their 10% and 90% points. Its count includes its share of the bonds, so a formally empty shell has one too.", "Energies are from the Fermi level, and states are counted down to −12 eV, or −17 for Si 3p. A shell may have gaps between its marks, so its centre is a mean and needn't be a level. Weight in a distant band can pull a mark far out, and the centre too.", "Densities of states are of both spins, and are converged to about 5%, except beside narrow peaks and in dips. Those at the Fermi level are averaged over about 0.1 eV, so beside a steep edge they take in its tail.", "The rest of the states lies in shells that aren't named, such as most elements' outer s, or in no orbital, as between the atoms. Most metals' empty p shells aren't projected on, so their neighbours' counts and shares take in part of that weight.", "The empty d shell of Ca is projected on for the shares, and not for the counts.", "The d shell of Ca is wide enough to take in part of the neighbours' states, so its weight at the Fermi level can be too high.", "These states are calculated without spin–orbit coupling, which would split Pt 5d."], "values": {"filled_shells": {"Pt 5d": {"electrons_per_atom": 9.1, "centre_eV": -3.73, "lower_mark_eV": -5.6, "upper_mark_eV": -1.8}, "Si 3p": {"electrons_per_atom": 3.2, "centre_eV": -3.43, "lower_mark_eV": -6.9, "upper_mark_eV": -0.7}}, "states_at_the_fermi_level_per_eV_per_atom": 0.26, "mean_states_per_eV_per_atom_in_ranges_from_the_fermi_level": {"−1.5 to 0 eV": 0.45, "−0.3 to 0 eV": 0.3, "0 to 0.3 eV": 0.23, "0 to 1.5 eV": 0.31}, "shares_at_the_fermi_level_percent": {"Si 3p": 42, "Ca 3d": 25, "Pt 5d": 22, "the rest": 11}, "states_at_the_fermi_level_per_eV_per_atom_of_its_element": {"Ca 3d": 0.22, "Pt 5d": 0.2, "Si 3p": 0.25}}, "structure": {"cell": {"a": 4.241, "b": 17.341, "c": 6.976}, "sites": [["Ca", "4c", 0, 0.0614, 0.25], ["Ca", "4c", 0, 0.8464, 0.25], ["Pt", "8f", 0, 0.3106, 0.5478], ["Si", "4c", 0, 0.232, 0.25], ["Si", "8f", 0, 0.4403, 0.0772]], "relaxed_in": "r²SCAN", "starting_structure": "a calculated one from the Alexandria database"}, "ground_state": {"method": "r²SCAN", "program": "our DFT code", "energy_above_hull_meV_per_atom": 102, "magnetic_order": "none"}, "notes_on_the_results": {"notes": ["Within 1.5 eV of the Fermi level the density of states, per eV and atom and averaged over about 0.1 eV, is highest (0.64) at −1.05 eV. Within 1.5 eV of the Fermi level it is lowest (0.21) at +0.40 eV."]}, "run_times": {"this_property": ["Our DFT code, r²SCAN single point with density of states, 2 runs (14 atoms, 405 k-points, 2,560-point k-mesh for the density of states): 72 to 76 s each on 16 vCPUs (Intel Xeon).", "Of these, the runs added for the analysis of the shells (methods run: r²SCAN) used 19 vCPU-minutes.", "Of these, the runs added for the analysis of the Fermi level (methods run: r²SCAN) used 20 vCPU-minutes.", "A calculation may also rest on runs that weren't added for it."]}}